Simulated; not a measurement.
{"formula": "SrLa7Cu3ZnO16", "space_group": "P1", "property": "magnetic ground state among collinear orders", "method": {"name": "r²SCAN", "program": "dft", "known_error": "On insulators without a U in our tests, it told rightly whether a magnet has a net moment or is an antiferromagnet in 124 of 135, missed measured ordered moments by 0.4 μB on average, and gave an order to 9 of 22 that really have none. Its competing phases and elements may have used any of our builds. Put on one zero, their energies agreed within 0.13 meV per atom in nine of ten, but about one magnetic run in fifty ended in another state."}, "notes": ["The moments are spins alone, and a site's is that within a sphere whose radius is about 0.4 of its atom's shortest bond.", "A label such as Cu1 counts that element's sites, in the structure's order."], "caution": "Some of these results are doubtful; see the notes after them.", "values": {"magnetic_order": "antiferromagnetic", "kind_of_order_is_decided_in_this_method": true, "net_moment_μB_per_formula_unit": 0.0, "site_moments_μB": {"Cu1": [0.36, -0.36], "Cu2": [0.38, -0.38], "O3": [0.04, -0.04], "O4": [0.04, -0.04], "O13": [0.04, -0.04], "O14": [0.04, -0.04]}, "list_of_orders": [{"order": "spins opposed in all of the Cu2–Cu3 pairs at 3.79 Å, all of the Cu1–Cu3 pairs at 3.79 Å, none of the Cu1–Cu2 pairs at 5.30 Å, all of the Cu2–Cu3 pairs at 7.06 Å, none of the Cu1–Cu2 pairs at 7.07 Å and none of the Cu1–Cu1 pairs at 7.08 Å", "energy_meV_per_magnetic_atom": 0}, {"order": "spins opposed in all of the Cu2–Cu3 pairs at 3.79 Å, all of the Cu1–Cu3 pairs at 3.79 Å, none of the Cu1–Cu2 pairs at 5.30 Å, none of the Cu2–Cu3 pairs at 7.06 Å, all of the Cu1–Cu2 pairs at 7.07 Å and all of the Cu1–Cu1 pairs at 7.08 Å", "energy_meV_per_magnetic_atom": 0.3}, {"order": "spins opposed in all of the Cu1–Cu3 pairs at 3.79 Å and none of the Cu1–Cu1 pairs at 7.08 Å", "energy_meV_per_magnetic_atom": 6.0}, {"order": "the ground state's order (spins opposed in all of the Cu1–Cu2 pairs at 5.30 Å, none at 7.07 Å and all of the Cu1–Cu1 pairs at 7.08 Å)", "energy_meV_per_magnetic_atom": 11.5}]}, "structure": {"cell": {"a": 5.413, "b": 7.099, "c": 10.347, "alpha": 72.48, "beta": 89.83, "gamma": 89.75}, "sites": [["Sr", "1a", 0.003, -0.0001, -0.0007], ["La", "1a", 0.0092, 0.9156, 0.6412], ["La", "1a", 0.0117, 0.4245, 0.1359], ["La", "1a", 0.4909, 0.6711, 0.8898], ["La", "1a", 0.4912, 0.1742, 0.3892], ["La", "1a", 0.5165, 0.2427, 0.7559], ["La", "1a", 0.5156, 0.759, 0.2427], ["La", "1a", 0.9968, 0.5013, 0.4985], ["Cu", "1a", 0.0029, 0.9666, 0.3163], ["Cu", "1a", 0.0043, 0.4571, 0.8223], ["Cu", "1a", 0.5052, 0.2099, 0.0688], ["Zn", "1a", 0.5036, 0.7016, 0.5657], ["O", "1a", 0.0448, 0.7229, 0.9078], ["O", "1a", 0.0493, 0.2392, 0.4115], ["O", "1a", 0.248, 0.8295, 0.4364], ["O", "1a", 0.2496, 0.5629, 0.6915], ["O", "1a", 0.2589, 0.084, 0.1948], ["O", "1a", 0.2601, 0.3286, 0.9409], ["O", "1a", 0.463, 0.4908, 0.1602], ["O", "1a", 0.4649, 0.9757, 0.6596], ["O", "1a", 0.5268, 0.9368, 0.9776], ["O", "1a", 0.5355, 0.4487, 0.4791], ["O", "1a", 0.7503, 0.1054, 0.201], ["O", "1a", 0.7501, 0.3485, 0.9479], ["O", "1a", 0.7567, 0.857, 0.4455], ["O", "1a", 0.7576, 0.5912, 0.7002], ["O", "1a", 0.9531, 0.186, 0.7189], ["O", "1a", 0.9548, 0.6776, 0.2339]], "relaxed_in": "r²SCAN", "starting_structure": "a calculated one from the Alexandria database"}, "ground_state": {"method": "r²SCAN", "program": "dft", "energy_above_hull_meV_per_atom": 25}, "notes_on_the_results": {"notes": ["By their coarse meshes of k-points, the list's energies can be several meV off.", "Spins are opposed in all of the Cu1–Cu2 pairs at 5.25 Å and in all at 5.39 Å. The spins form alternating (0 1 −1) layers, 4.9 Å apart.", "This is the lowest state found from 32 collinear starts. The list's distances and energies, per magnetic atom, are from rougher runs with fewer k-points, on the structure relaxed from parallel spins. With the two compared states relaxed and with the full k-points, this state lies 4.8 meV per magnetic atom below the state that parallel spins led to. The order that is lowest in the list ends 4.8 meV per magnetic atom above this one. Some spins of a parallel start turned over by themselves, so there is no relaxed parallel state to compare with. The list leaves out further states, from +6.9 up. In the list, the states at 0 and +0.3 are metals. The atoms that count as magnetic here are 2/3 of the Cu.", "This order ends lower than in the list, after a relaxation that shifts atoms by up to 0.06 Å.", "Without a U, the gap in r²SCAN of a compound with moments on an open d shell can be several times too narrow."]}}